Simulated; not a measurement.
{"formula": "Cs2SiSeS2", "space_group": "C2/m", "property": "relaxed structure and formation energy", "method": {"name": "r²SCAN+rVV10", "program": "dft"}, "notes": ["A learned potential took the relaxation's first steps, and DFT finished it. No distortion of lower symmetry was looked for, except any that an order of spins or orbitals brings, so the crystal may be unstable against one.", "The hull is built from a list of measured and predicted phases of these elements, in the same method. Most of those were relaxed by a learned potential and then loosely by DFT, which in a few left the potential's cell as it was.", "A label such as Cs1 counts that element's sites, in the structure's order.", "The formation energy is relative to bcc Cs, diamond Si, trigonal Se and orthorhombic S₈.", "The gap in r²SCAN+rVV10 is typically 20 to 30% too narrow, by our tests."], "values": {"formation_energy_eV_per_atom": -1.299, "energy_above_hull_meV_per_atom": 3, "cohesive_energy_eV_per_atom": 3.84, "band_gap_eV": 3.14, "gap_is_direct": false, "least_direct_gap_eV": 3.25, "density_g_per_cm3": 3.55, "volume_Å3_per_atom": 34.09, "magnetic_order": "none", "dimensions_of_bonding": 3, "is_polar": false, "nearest_neighbours_Å": {"Si–S": 2.07, "Si–Se": 2.23, "Cs–S": 3.49}, "neighbours": {"Cs1": "5 S (1 at 3.50, 2 at 3.60 and 2 at 3.62 Å) and 2 Se at 3.52 and 3.53 Å", "Cs2": "4 S (1 at 3.49, 1 at 3.71 and 2 at 3.99 Å) and 3 Se (1 at 3.61 and 2 at 3.64 Å) [2 more S at 4.48 Å]", "Si": "3 S (1 at 2.07 and 2 at 2.21 Å) and 1 Se at 2.23 Å [SiS₃Se tetrahedron, angles 94 to 115°]", "Se": "1 Si at 2.23 Å and 5 Cs at 3.52 to 3.64 Å", "S1": "2 Si at 2.21 Å (86° apart) and 4 Cs (2 at 3.60 and 2 at 3.99 Å)", "S2": "1 Si at 2.07 Å and 5 Cs at 3.49 to 3.71 Å"}, "shortest_distances_of_other_pairs_Å": {"Si–Si": 3.01}, "lowest_mixture_of_other_formulas": [{"formula": "Cs2SiS3", "space_group": "C2/m", "share_of_atoms": 0.5, "formation_energy_eV_per_atom": -1.355, "structure_is_from": "the Materials Project"}, {"formula": "Cs2SiSe2S", "space_group": "C2/m", "share_of_atoms": 0.5, "formation_energy_eV_per_atom": -1.249, "structure_is_from": "OQMD"}], "energy_above_that_mixture_meV_per_atom": 3}, "structure": {"cell": {"a": 13.884, "b": 7.228, "c": 10.026, "beta": 125.58}, "sites": [["Cs", "4i", 0.0837, 0, 0.3511], ["Cs", "4i", 0.3029, 0, 0.1936], ["Si", "4i", 0.3907, 0, 0.8263], ["Se", "4i", 0.2117, 0, 0.7751], ["S", "4g", 0, 0.2765, 0], ["S", "4i", 0.393, 0, 0.6217]], "relaxed_in": "r²SCAN+rVV10", "before_relaxation": {"source": "a calculated one from the Open Quantum Materials Database", "space_group": "C2/m", "cell": {"a": 14.288, "b": 7.319, "c": 10.331, "beta": 126.49}, "sites": [["Cs", "4i", 0.0846, 0, 0.3563], ["Cs", "4i", 0.3066, 0, 0.1938], ["Si", "4i", 0.3915, 0, 0.829], ["Se", "4i", 0.2142, 0, 0.7771], ["S", "4g", 0, 0.2775, 0], ["S", "4i", 0.3927, 0, 0.6283]]}}, "notes_on_the_results": {"notes": ["Through its 1 Se and 3 S, Si shares an edge with 1 Si. That count leaves out Cs.", "Another structure of this formula, one from OQMD in space group C2/m too, lies 5 meV per atom below the crystal, which counts as a tie, and has nearly the same volume.", "No moments survive from a start with parallel spins.", "The band gap is indirect, from Γ to the zone-boundary point k = (1, 0, −0.5). The least direct gap lies at the zone-boundary point k = (1, 0, −0.5). Here k is in the reciprocal axes of the conventional cell."], "on_the_method": {"known_error": "On compounds with a large volume per atom in our tests, it missed measured formation enthalpies by 0.06 eV per atom and volumes by 1.7% on average. Its competing phases and elements may have used any of our builds. Put on one zero, their energies agreed within 0.13 meV per atom in nine of ten, but about one magnetic run in fifty ended in another state."}}, "run_times": {"relaxation_and_ground_state": ["The learned potential PET-MAD, first guess at the structure, which DFT may not use (12 atoms): 15 s on 4 vCPUs (AMD EPYC).", "r²SCAN+rVV10 single point (12 atoms, 30 k-points, spin-polarised): 40 s on 4 vCPUs (Intel Xeon).", "r²SCAN+rVV10 single point (12 atoms, 100 k-points): 11 s on 16 vCPUs (Intel Xeon).", "r²SCAN+rVV10 relaxation (12 atoms, 30 k-points, 7 steps): 8 s on 16 vCPUs (AMD EPYC).", "r²SCAN+rVV10 single point with band energies, 2 runs (12 atoms, 30 k-points): 12 s (bands at 36 k-points) and 13 s (bands at 73 k-points) on 16 vCPUs (Intel Xeon).", "Together these used 15 vCPU-minutes."]}}